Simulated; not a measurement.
{"formula": "PrAlH6", "space_group": "R-3m", "property": "elastic stiffness", "method": {"name": "r²SCAN, from the stresses under strains of about 1% with the atoms relaxed, at 0 K", "program": "our DFT code", "known_error": "In our tests of r²SCAN on semiconductors and insulators without moments, the bulk modulus was typically 6% from the measured one (167 crystals), and the shear modulus 4%, mostly too high (57)."}, "notes": ["The constants are the independent ones, in Voigt's notation, with x along a and y in the plane of a and b.", "The first three moduli are a polycrystal's, as Hill's means of Reuss's and Voigt's bounds, and they give the sound speeds and the Debye temperature. The hydrostatic bulk modulus is a single crystal's, in the limit of zero pressure. The minimum conductivity is Cahill's estimate of what vibrations alone would carry in the same solid fully disordered, at high temperature, and isn't the crystal's.", "An elastically stable crystal can still have unstable vibrations.", "With 4f held in the core, any softening from those electrons' order or their response to a strain is left out. In our tests on 19 such crystals of trivalent lanthanides, eight of them elements, the bulk modulus was typically 4% from the measured one.", "The remaining notes are on the crystal's structure and ground state.", "Pr is calculated as trivalent, with its 4f electrons held in the core, so their moment and levels are left out. Its PAW file is pslibrary's, regenerated with an added f projector that was set by agreement with VASP.", "The gap in r²SCAN is usually too narrow, but the 4f levels that are left out, above all Pr's and Tb's, can really lie inside a wide gap, and make the real one narrower still."], "structure": {"cell": {"a": 6.474, "c": 6.234}, "sites": [["Pr", "3a", 0, 0, 0], ["Al", "3b", 0, 0, 0.5], ["H", "18h", 0.1186, 0.8814, 0.6747]], "relaxed_in": "r²SCAN", "starting_structure": "a calculated one from the Materials Project"}, "values": {"bulk_modulus_GPa": 72.7, "shear_modulus_GPa": 52.2, "young_modulus_GPa": 126, "poisson_ratio": 0.21, "elastically_stable": true, "elastic_constants_GPa": {"C11": 145, "C12": 28.8, "C13": 18.3, "C33": 248, "C44": 33.7, "C14": -1.4}, "density_g_per_cm3": 3.83, "hydrostatic_bulk_modulus_GPa": 71.1, "bulk_modulus_bounds_GPa": [71.1, 74.3], "shear_modulus_bounds_GPa": [47.9, 56.6], "universal_anisotropy_index": 0.96, "bulk_over_shear_modulus": 1.39, "young_moduli_along_x_y_z_GPa": [138, 138, 244], "linear_compressibilities_along_x_y_z_per_TPa": [5.41, 5.41, 3.24], "longitudinal_sound_speed_km_per_s": 6.1, "transverse_sound_speed_km_per_s": 3.69, "mean_sound_speed_km_per_s": 4.08, "debye_temperature_K": 575, "minimum_lattice_thermal_conductivity_W_per_m_K": 1.7}, "ground_state": {"method": "r²SCAN", "program": "our DFT code", "energy_above_hull_meV_per_atom": 0, "magnetic_order_without_4f_moments": "none"}, "run_times": {"this_property": ["Our DFT code, r²SCAN relaxation in a fixed cell for the elastic constants, 4 runs (8 atoms, 7×7×7 k-mesh): from 8 s to 10 s (both of those: 4 steps) on 16 vCPUs (AMD EPYC), summing to 36 s."]}}